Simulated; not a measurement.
{"formula": "C6H6AgN3O5", "space_group": "P-1", "property": "effective masses", "method": {"name": "r²SCAN+rVV10 without spin–orbit coupling or phonons, as the bare bands' conductivity masses, averaged over each edge's carriers at 300 K", "program": "The DFT code and BoltzTraP2 26.3.1"}, "notes": ["A carrier's mass is the harmonic mean over directions.", "The distance to the next band is the least at one k-point, among the states within 0.1 eV of the edge.", "A density-of-states mass gives the effective density of states at 300 K, and can lie under the conductivity mass where a band isn't parabolic.", "Values are capped at 50 mₑ. A heavier mass is only rough, and the interpolation's noise can make it far too light.", "Coordinates of k are in the reciprocal axes of the conventional cell.", "The remaining notes are on the crystal's structure and ground state.", "r²SCAN+rVV10 puts Cu's and Ag's filled d levels too high, so such a compound's gap is typically 0.6 to 1.1 eV too narrow, and can close."], "caution": "Some of these results are doubtful; see the notes after them.", "structure": {"cell": {"a": 3.407, "b": 10.457, "c": 11.298, "alpha": 80.94, "beta": 86.51, "gamma": 85.05}, "sites": [["Ag", "2i", 0.0217, 0.415, 0.1082], ["C", "2i", 0.0357, 0.0238, 0.7062], ["C", "2i", 0.0888, 1.004, 0.1758], ["C", "2i", 0.2065, 0.7525, 0.3053], ["C", "2i", 0.2717, 0.9019, 0.1216], ["C", "2i", 0.3393, 0.7775, 0.1828], ["C", "2i", 0.4467, 0.3241, 0.8814], ["O", "2i", 0.1155, 0.3638, 0.3787], ["O", "2i", 0.3384, 0.2885, 0.989], ["O", "2i", 0.3862, 0.4366, 0.8217], ["O", "2i", 0.4294, 0.1762, 0.4378], ["O", "2i", 0.4552, 0.26, 0.2497], ["N", "2i", 0.0208, 0.8545, 0.3536], ["N", "2i", 0.2497, 0.6394, 0.3768], ["N", "2i", 0.3328, 0.2677, 0.3547], ["H", "2i", 0.0469, 0.1021, 0.1284], ["H", "2i", 0.1051, 0.1641, 0.5599], ["H", "2i", 0.1216, 0.63, 0.4612], ["H", "2i", 0.1908, 0.9535, 0.6557], ["H", "2i", 0.3505, 0.5608, 0.3383], ["H", "2i", 0.3689, 0.9161, 0.0279]], "relaxed_in": "r²SCAN+rVV10", "starting_structure": "a measured one from the Crystallography Open Database"}, "values": {"electron_mass_mₑ": 3.6, "electron_masses_by_direction_mₑ": {"at 3° from the normal to the bc plane": 1.6, "at 5° from b": 6.9, "at 4° from the normal to the ab plane": 14}, "electron_density_of_states_mass_mₑ": 3.4, "effective_density_of_conduction_states_at_300_K_per_cm3": 1.6e+20, "conduction_bottom_at": "zone-boundary point k = (0.5, 0.5, 0.5)", "distance_to_the_next_conduction_band_eV": 0.04, "hole_mass_mₑ": "over 50", "hole_masses_by_direction_mₑ": {"at 18° from the normal to the ab plane": 35, "at 16° from a": "over 50", "at 4° from the normal to the ac plane": "over 50"}, "hole_density_of_states_mass_mₑ": 18, "effective_density_of_valence_states_at_300_K_per_cm3": 2e+21, "valence_top_at": "zone-boundary point k = (0.5, 0, 0.5)", "distance_to_the_next_valence_band_eV": 0.33}, "ground_state": {"method": "r²SCAN+rVV10", "program": "dft", "energy_above_hull_meV_per_atom": 344, "magnetic_order": "none"}, "notes_on_the_results": {"notes": ["The valence band comes within 0.02 eV of its top at the zone-boundary point k = (0.5, 0.5, 0.5) too.", "Holes, whose edge lies at the zone-boundary point k = (0.5, 0, 0.5): 35.2 mₑ at 18° from the normal to the ab plane, 160 at 16° from a and 610 at 4° from the normal to the ac plane, with a harmonic mean of 83. Their band comes within 0.02 eV of that edge at the zone-boundary point k = (0.5, 0.5, 0.5), where the gap counts as direct. Their density-of-states mass, with all bands and valleys, is 18.2 mₑ. At the edge's own wavevector, the next band lies 0.36 eV lower. Among the states within 0.1 eV of the edge, that vertical distance falls to about 0.33 eV.", "HSE06 puts the valence top at zone-boundary point k = (0, 0.5, 0), so the holes' masses may differ from these."], "on_the_method": {"known_error": "We have no test on crystals of molecules or on bands as narrow as its electrons' and holes', whose masses depend strongly on the functional, and whose real carriers often hop as small polarons."}}, "run_times": {"this_property": ["r²SCAN+rVV10 single point with band energies, 4 runs (42 atoms, 24 k-points): from 18 s (bands at 74 k-points) to 56 s (bands at 320 k-points) on 16 vCPUs (AMD EPYC), summing to 2.6 min.", "BoltzTraP2, band interpolation and Boltzmann transport (42 atoms, 5 bands, 225 irreducible k-points): 3 s on 4 vCPUs (Intel Xeon).", "Together these used 42 vCPU-minutes."]}}